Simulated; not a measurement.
{"formula": "SrCaSi", "space_group": "P4/nmm", "property": "electric field gradients and quadrupole couplings", "method": {"name": "r²SCAN", "program": "dft", "known_error": "In our tests on 74 crystals, 83 quadrupole couplings of various elements lay typically 10% from the measured ones, and within 25% four times in five, though small ones can be far off."}, "notes": ["The gradients are for atoms at rest. Vzz is the tensor's principal value of largest size. A coupling is the size of eQVzz/h, for the isotope's tabulated quadrupole moment Q (Stone, IAEA, INDC(NDS)-0833, 2021)."], "values": {"sites": {"Sr": {"Vzz_1e21_V_per_m2": -1.81, "asymmetry": 0.0, "isotope": "87Sr", "quadrupole_coupling_size_MHz": 13.3, "highest_NQR_line_MHz": 2.22}, "Ca": {"Vzz_1e21_V_per_m2": 0.61, "asymmetry": 0.0, "Vzz_axis": "along c", "isotope": "43Ca", "quadrupole_coupling_size_MHz": 0.603, "highest_NQR_line_MHz": 0.129}, "Si": {"Vzz_1e21_V_per_m2": 0.125, "asymmetry": 0.0}}}, "structure": {"origin_choice": 2, "cell": {"a": 5.224, "c": 7.392}, "sites": [["Sr", "2a", 0.75, 0.25, 0], ["Ca", "2b", 0.75, 0.25, 0.5], ["Si", "2c", 0.25, 0.25, 0.2639]], "relaxed_in": "r²SCAN", "starting_structure": "a calculated one from the Alexandria database"}, "ground_state": {"method": "r²SCAN", "program": "dft", "energy_above_hull_meV_per_atom": 60, "magnetic_order": "none"}, "notes_on_the_results": {"notes": ["The remaining notes are on the crystal's structure and ground state.", "The crystal lies 60 meV per atom above another structure of this formula, a measured one (COD 1528697) in space group Pnma.", "At its size, the gap in r²SCAN is typically 20 to 40% too narrow, by our tests, and can be under half the real one."]}, "run_times": {"this_property": ["r²SCAN single point with electric field gradients (6 atoms, 245 k-points): 7 s on 4 vCPUs (Intel Xeon)."]}}